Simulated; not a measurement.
{"property": "core-level binding energies and their shifts (XPS)", "surface": "bare α-Al₂O₃(0001)", "species": "S (sulfur atom), adsorbed whole. It is bonded to 1 Al and 1 O of the surface.", "structure_from": "r²SCAN+rVV10 in our DFT code relaxed it, after a search with a learned potential. It's the lowest structure found in which the adsorbate stays whole, and its reactions, which may lead lower, weren't searched for. In that functional it lies at -1.92 eV from the clean slab and the free adsorbate.", "series": ["Core levels after adsorption of single atoms on bare α-Al₂O₃(0001), changing the element", "Core levels after adsorption of S on bare oxides, changing the oxide", "Core levels after adsorption of S on α-Al₂O₃(0001), changing how the surface is ended"], "slab": "The slab was cut from the bulk crystal, with 4 Al–O₃–Al layers, of which the lowest is held. Its back is bare and relaxed. Here its cell has 56 Al, 84 O and S in all, on 1.37 nm², which makes 0.73 of the added species per nm².", "definition": "A binding energy is the energy that takes one electron out of that atom's core shell, with the other electrons relaxed and the nuclei held, as in the main line of an X-ray photoelectron spectrum (XPS). It counts from the clean face's vacuum level, with the substrate's own lines held where they are on the clean face, as spectra are aligned in practice. A measured spectrum counts from the sample's Fermi level, and so lies several eV lower, so it's the distances between the lines here, the substrate's included, that compare with one. A shift is this line less the other, so that a positive one is a higher binding energy. Its initial-state part is the change in the depth of the shell's Kohn–Sham level without a hole, and its final-state part is the rest, which is negative where the hole is better screened. Satellites, multiplets and vibrations are left out.", "method": "Plane-wave PAW DFT in VASP 6.6.1, in r²SCAN, HSE06 and PBEsol, all on that one structure, with a cutoff of 450 eV, real-space projectors, Gaussian smearing of 0.05 eV, the Γ point, and the Coulomb kernel cut off across the vacuum. The PAW files are Al_GW, O and S_GW. Each energy is the difference of two self-consistent total energies, with and without the hole (ΔSCF). The hole is spherical and has no spin, and the rest of the core is frozen. The runs have no spin. The electron leaves the slab. Our own classical correction turns the thin slab, with a hole in every cell, into a thick solid with one hole. It treats the hole as a charge in a layered dielectric (after Komsa and Pasquarello, Phys. Rev. Lett. 110, 095505, 2013), whose permittivity is the slab's own answer to a field in r²SCAN. With a hole the bands' fillings are held, with few or no empty bands, so VASP's warnings of too few bands and of their order are expected. The energy is minimised until a step gains under 3 meV, or for at most 16 steps (twice, if those still gain over 30), in PBEsol from the ground state's orbitals, and then in each other functional from the last one's. That aims at the state which grows out of the ground state, though where the hole pulls an empty level down, electrons can drift into it. Charges are Bader's, from critic2, and count the hole's own. They're only a rough guide to a shift, since a hole makes its atom's basin swell, and the border between two atoms of one element moves easily. So a species' gain of Bader electrons overstates what the hole draws from the slab, most of all where its atom is bonded to the surface. A bond here is a distance within about 0.4 Å of the sum of two covalent radii.", "scale": "The calculation gives only differences, so each functional is made to match one measured line of each element, which no shift depends on: S 2p3/2 at 170.2 eV in H2S gas (as given by Jolly, 1980); O 1s at 539.9 eV in H2O gas (as given by Ozaki et al., 2016); Al 2p3/2 at 72.7 eV from the Fermi level in aluminium (as given by Preobrajenski et al., 2021), with HSE06 made to match r²SCAN on AlCl3 gas instead. ", "known_errors": "Our lab check was on OH, water and small molecules on oxides, half of them on TiO₂. r²SCAN missed 14 measured shifts between two lines of one element in one sample by 0.30 eV on average, or 11% of their mean size (HSE06 by 0.31 eV and PBEsol by 0.29 eV), and by 1.1 at most, and had the right sign in 14 of the 14 of 0.2 eV or more. It missed 4 distances between lines of unlike elements by 0.34 eV on average, or 0.16% (HSE06 by 0.26 eV and PBEsol by 0.53 eV), and by 0.5 at most. That met our own marks. It had no case like this one, with such a species on this sort of substrate, so these values' errors may be larger. The scale of Al is set in a metallic crystal, and carries over to other materials less well. On such scales r²SCAN's binding energies of gases were off from measurements by -0.1 to +0.1 eV for Sn, -1.2 to -0.3 eV for Ti, -1.1 to -0.3 eV for Cr, +0.3 to +0.4 eV for Fe and +0.2 to +0.9 eV for Co (at most 0.3%), and no other element was tested. A distance between such a line and another element's has that error too, and shifts between like compounds should be surer. On the molecules by which we chose the PAW files, r²SCAN's shifts differed on average from those of all-electron PySCF, whose whole core relaxes, by 0.29 eV for S (6%; 6 molecules; 0.05 eV in the final-state part alone), 0.03 eV for O (2%; 8 molecules; 0.05 eV in the final-state part alone) and 0.15 eV for Al (6%; 6 molecules; 0.09 eV in the final-state part alone). In tests on a few insulators and semiconductors, a line moved by 0.03 eV on average and 0.16 at most with the holes twice as far apart, at the same coverage (21 holes, in PBEsol); by 0.03 eV on average and 0.10 at most with a thicker slab (9 holes, in PBEsol); by 0.01 eV on average and 0.08 at most with a finer k-mesh (15 holes, in PBEsol); by 0.03 eV on average and 0.13 at most with a cutoff of 600 eV and exact projectors (9 holes, in r²SCAN). Between our thin slabs of one compound, the distance of the substrate's own lines from each other varies by up to about 0.4 eV (0.7 in SrTiO₃). No shift of a surface species from a free molecule was checked against measurements, and such a one also has the error of the face's vacuum level. The lines are for this coverage, and include the field of the species in the other cells. In three PBEsol tests outside metals, a quarter of the coverage moved a line by 0.14 to 0.37 eV, or 14 to 27% of the species' change to the vacuum level. A line also depends on its structure: bonds 0.02 Å shorter moved one molecule's Hf 4f by 0.22 eV.", "substrate": {"about": "Its own lines are of a hole on one atom near the clean slab's middle, which is only 3 Å under its outermost atoms, moved by their initial-state shifts to the mean of that element's atoms there.", "binding_energy_eV": {"Al 2p3/2": {"r²SCAN": 78.69, "HSE06": 78.57, "PBEsol": 78.47}, "O 1s": {"r²SCAN": 535.34, "HSE06": 535.24, "PBEsol": 535.46}}, "electronic_permittivity_in_the_slab's_middle_in_r²SCAN": 3.2, "change_of_the_vacuum_level_from_the_clean_face's_in_r²SCAN_eV": 0.13}, "lines": [{"line": "S 2p3/2", "atom": "S1", "which_is": "S, bonded to O and Al of the surface", "atoms_like_it_with_itself": 1, "bond_lengths_ang": {"surface O": [1.81], "surface Al": [2.2]}, "height_over_the_clean_face's_outermost_heavy_atom_ang": 1.7, "doubt": "Its energy was slow to settle, probably as electrons drifted into a level that the hole pulls down. So every functional's value may include some or all of that transfer, and a measured line may be split, or lie higher. ", "binding_energy_eV": {"r²SCAN": 167.69, "HSE06": 167.87, "PBEsol": 167.71}, "shifts": [{"from": "free H2S's S bonded to 2 H", "eV": {"r²SCAN": -2.51, "HSE06": -2.33, "PBEsol": -2.49}, "initial-state_part_in_r²SCAN_eV": -0.24, "final-state_part_in_r²SCAN_eV": -2.27}], "in_r²SCAN": {"bader_charge_without_and_with_the_hole_e": [-0.3, 0.06], "species'_gain_of_bader_electrons_with_the_hole": 0.64, "correction_for_the_hole's_images_already_included_eV": 2.23}}, {"line": "O 1s", "atom": "O2", "which_is": "surface O bonded to 3 Al, and to S of the species", "atoms_like_it_with_itself": 1, "bond_lengths_ang": {"Al": [1.84, 1.87, 2.01], "species S": [1.81]}, "height_over_the_clean_face's_outermost_heavy_atom_ang": -0.1, "binding_energy_eV": {"r²SCAN": 537.23, "HSE06": 537.12, "PBEsol": 537.3}, "shifts": [{"from": "the substrate's own line", "eV": {"r²SCAN": 1.89, "HSE06": 1.88, "PBEsol": 1.84}, "initial-state_part_in_r²SCAN_eV": 1.95, "final-state_part_in_r²SCAN_eV": -0.06}], "in_r²SCAN": {"bader_charge_without_and_with_the_hole_e": [-1.37, -0.85], "correction_for_the_hole's_images_already_included_eV": 2.22}}, {"line": "Al 2p3/2", "atom": "Al3", "which_is": "surface Al bonded to 3 O, and to S of the species", "atoms_like_it_with_itself": 1, "bond_lengths_ang": {"O": [1.7, 1.7, 1.84], "species S": [2.2]}, "height_over_the_clean_face's_outermost_heavy_atom_ang": 0.4, "binding_energy_eV": {"r²SCAN": 78.82, "HSE06": 78.79, "PBEsol": 78.68}, "shifts": [{"from": "the substrate's own line", "eV": {"r²SCAN": 0.13, "HSE06": 0.22, "PBEsol": 0.2}, "initial-state_part_in_r²SCAN_eV": -0.05, "final-state_part_in_r²SCAN_eV": 0.18}], "in_r²SCAN": {"bader_charge_without_and_with_the_hole_e": [2.43, 2.74], "correction_for_the_hole's_images_already_included_eV": 2.21}}], "agreement_of_the_functionals": {"shifts_whose_sign_they_agree_on": 3, "shifts_whose_sign_they_disagree_on": 0, "their_mean_span": "0.11 eV, or 7% of the shifts' mean size"}, "clean_face's_top_atoms'_binding_energies_in_r²SCAN_eV": ["Al bonded to 3 O, 0.0 Å deep: 79.04", "O bonded to 3 Al, 0.1 Å deep: 535.48", "Al bonded to 6 O, 1.0 Å deep: 78.19", "Al bonded to 6 O, 1.3 Å deep: 78.65"], "structure": {"about": "In Å, with z along the outward normal. The atoms with lines are numbered, and the rest of the species and the slab's nearest atoms follow.", "cell_ang": [[12.576, 0.0, 0.0], [-6.288, 10.891, 0.0], [0.0, 0.0, 19.0]], "atoms": ["S1 0.00 0.00 0.00", "O2 0.05 -0.03 -1.81", "Al3 1.41 1.10 -1.29", "O 2.89 0.45 -1.84", "O 1.06 2.66 -1.86", "Al 0.44 -1.60 -2.74", "Al -1.42 0.53 -3.06", "O -1.60 1.97 -1.87", "O -0.97 -1.07 -3.98", "O -2.53 -0.43 -1.87", "O 1.51 -0.60 -3.97", "O 1.94 -1.99 -1.85", "O -0.70 -2.66 -1.85", "O -0.21 1.64 -3.99", "Al 4.00 1.55 -2.71", "O 3.61 3.07 -1.83", "Al -0.46 3.08 -2.70", "Al -2.28 -2.09 -1.69", "O 2.63 2.03 -4.01", "Al 2.21 3.60 -2.99", "Al 3.10 -1.03 -2.97", "Al 1.32 1.03 -4.85"]}, "run_times": ["the ground state of a slab in VASP, in PBEsol and then r²SCAN and then HSE06, with its answer to a field (141 atoms): 1,274 s on 16 vCPUs (Intel Xeon).", "a core hole of a slab in VASP, in PBEsol and then r²SCAN and then HSE06, 3 runs (141 atoms): 925 to 1,465 s each on 16 vCPUs (AMD EPYC, Intel Xeon)."]}